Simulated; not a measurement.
{"series": "Knocking atoms off bare InP(110), along the normal", "what_changes": "the kicked atoms", "about": "These values are gathered from the members' own records, and the series may have further members that aren't given here. A pair of members is compared in the methods that have both. The methods disagree on it if two put it in opposite orders, each by more than any stated margin, and it's otherwise too close to tell if one is within that margin. Signs are counted likewise. A percentage is null where the mean size is within the margin. Agreement between methods doesn't show that they're right.", "quantities": [{"quantity": "the least kick that takes it off, in eV", "methods_and_checks": ["Molecular dynamics in r²SCAN in VASP, on few k-points, with each threshold found to within 3%. Where surfaces are compared, each has one site, chosen for its few bonds to the host, and beside a foreign atom if any is. It needn't be the easiest site. A group's atoms all get the same velocity, and the threshold for a recoil of just one of them could be quite different. A sample was searched again in other functionals. Three thresholds in r²SCAN were checked against electron-beam damage. A threshold's largest part is the energy to free an atom, which was checked by 24 elements' cohesive energies, without zero-point or spin–orbit terms. In r²SCAN those are a mean of 0.36 eV (6%) off, and the differences between elements 0.51 eV (25%), of which 94% have the right sign. The three thresholds meet the marks that were set beforehand, and those differences miss theirs, of 20%. Neither check has a surface of this sort, so it's unchecked."], "members": [{"member": "In from atom 48, with 3 bonds to P", "r²SCAN": 6.61}, {"member": "P from atom 54, with 3 bonds to In", "r²SCAN": 6.45}]}, {"quantity": "the frozen removal energy, in eV", "methods_and_checks": ["In VASP, on few k-points. The energy to take the kicked atoms far away with every atom frozen, theirs and the slab's, as single points on the r²SCAN structure. The slab and the free atoms are each neutral, and each the lowest that a few starting spins led to. The other methods start from r²SCAN's electronic states, and only rVV10 has long-range dispersion. Nothing relaxes, so it's more than a desorption energy. It can't be measured."], "members": [{"member": "In from atom 48, with 3 bonds to P", "r²SCAN": 5.93, "r²SCAN+rVV10": 6.17, "PBEsol": 6.35, "RPBE": 5.15, "HSE06": 5.95}, {"member": "P from atom 54, with 3 bonds to In", "r²SCAN": 5.42, "r²SCAN+rVV10": 5.57, "PBEsol": 5.66, "RPBE": 4.83, "HSE06": 5.44}], "agreement": {"margin": 0.1, "all methods": {"on_each_member's_sign": {"agree": 2, "disagree": 0}, "on_each_pair's_order": {"agree": 1, "disagree": 0}}, "r²SCAN+rVV10 against r²SCAN": {"on_each_member's_sign": {"agree": 2, "disagree": 0}, "on_each_pair's_order": {"agree": 1, "disagree": 0}, "mean_difference": 0.195, "mean_absolute_difference_as_percent_of_the_mean_size": 3.4, "mean_absolute_difference_in_changes_between_members_as_percent_of_their_mean_size": 17.6}, "PBEsol against r²SCAN": {"on_each_member's_sign": {"agree": 2, "disagree": 0}, "on_each_pair's_order": {"agree": 1, "disagree": 0}, "mean_difference": 0.33, "mean_absolute_difference_as_percent_of_the_mean_size": 5.8, "mean_absolute_difference_in_changes_between_members_as_percent_of_their_mean_size": 35.3}, "RPBE against r²SCAN": {"on_each_member's_sign": {"agree": 2, "disagree": 0}, "on_each_pair's_order": {"agree": 1, "disagree": 0}, "mean_difference": -0.685, "mean_absolute_difference_as_percent_of_the_mean_size": 12.1, "mean_absolute_difference_in_changes_between_members_as_percent_of_their_mean_size": 37.3}, "HSE06 against r²SCAN": {"on_each_member's_sign": {"agree": 2, "disagree": 0}, "on_each_pair's_order": {"agree": 1, "disagree": 0}, "mean_difference": 0.02, "mean_absolute_difference_as_percent_of_the_mean_size": 0.4, "mean_absolute_difference_in_changes_between_members_as_percent_of_their_mean_size": 0.0}}}]}